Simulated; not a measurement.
{"material": "amorphous SiO₂/largely crystalline HfO₂ with an oxide layer of 75% Gd and 25% Sr", "family": "dipole layers between amorphous silica and largely crystalline hafnia", "design": {"dopant": "Sr", "codopant": "Gd", "share": 75}, "added_cations_1e14_per_cm2": {"Gd": 5.44, "Sr": 1.81}, "method": "Learned potentials made this structure. NEP89 quenched the two films, and PET-MAD relaxed them, and then, with every mass set to 25 u, melted the middle of the stack at 5000 K, held it at 3200 K for 4.5 ps, cooled it to 1400 K in 9 ps and then to 100 K, and relaxed it. r²SCAN in VASP at 420 eV (PAW, Γ point, dipole correction) then relaxed it for up to 12 steps, towards 0.12 eV/Å. Atoms tagged 0 stayed where the potentials put them, and those tagged 2 moved as one body. A threshold shift is the vacuum step of a blank, which is the same stack with a layer of HfO₂, less this stack's. The learned potential is poor for open 4f shells, so it melted Y in place of Gd, and only the DFT relaxation tells the two apart. There Gd is trivalent, with its 4f electrons held in the core, so their levels are left out of the gap. Our DFT code has no PAW file of Eu, Gd or Yb with 4f in the core, so VASP calculated these cells. The undoped ones are our DFT code's.", "check_against_measurements": "This method missed its check: for six elements, differences between mean shifts were 0.32 V off, where 0.25 was allowed and predicting no change gives 0.44. That supports a large change's direction, and not its size. The other quantities are unchecked. Measured with Gd alone, in other stacks: about −0.35 V from a cap of unknown dose, though +0.11 V without the gate's silicon overlayer (Caraveo-Frescas et al., Applied Physics Letters, 2012). Measured with Sr alone, in other stacks: the most negative of five caps of unknown dose (Kirsch et al., Applied Physics Letters, 2008), whose shifts were 0.25 to 0.6 V in size (Sivasubramani et al., VLSI Symposium 2007).", "limits": "There is no silicon channel, gate metal or fixed charge, and the layer was put at the interface by hand. The potentials have no explicit long-range electrostatics. PET-MAD's energies favour large dipoles more than r²SCAN's do, so it probably exaggerates differences between layers. The slab's free faces can set its gap. The melt's height is fixed by an assumed volume for each oxide, which the added thickness mostly repeats.", "note": "This is one small glass. Its step scatters from glass to glass by 0.6 to 1.2 V, depending on the layer, so only the mean of many is a prediction. A state's shares are of its weight inside VASP's PAW spheres, and another division would give other shares.", "zero_of_the_shifts": "The blank only adds HfO₂ to HfO₂, which should shift nothing, yet its vacuum step lies 0.26 ± 0.05 V from that of the stack with no layer, for an unknown cause. So the zero of these shifts is unsure by about that much, and those from the blank were mostly more negative than the measured ones.", "threshold_shift_of_all_cells_V": {"mean": -0.618, "standard_error": 0.074, "cells": 128, "mean_from_the_stack_with_no_layer": -0.353}, "r2SCAN": {"vacuum_step_hafnia_less_silica_eV": -0.402, "slab_gap_eV": 4.343, "highest_filled_state_shares": {"O": 0.95, "Si": 0.0, "Hf": 0.05, "Gd": 0.0, "Sr": 0.0}, "lowest_empty_state_shares": {"O": 0.46, "Si": 0.32, "Hf": 0.06, "Gd": 0.15, "Sr": 0.01}, "threshold_shift_V": -1.601, "largest_force_left_eV_per_angstrom": 0.659, "dopants": {"Gd": {"effective_coordination_number": 5.4, "oxygen_bond_angstrom": 2.289, "share_of_its_oxygens_on_Si": 0.55, "share_of_its_oxygens_on_Hf": 0.45}, "Sr": {"effective_coordination_number": 5.87, "oxygen_bond_angstrom": 2.551, "share_of_its_oxygens_on_Si": 0.73, "share_of_its_oxygens_on_Hf": 0.27}}, "Si_O_Si_bridges": 42, "oxygens_on_one_Si": 12, "O_O_bonds": 0}, "structure_from_the_learned_potentials": {"cell_angstrom": [10.5, 10.5, 30.0], "elements": "O O Si O Si Si Si O O O O Si O O O O O O O Si O Si O Si O Si Si O O Si O Si O O O O O Si O O Si O Si Si O O Si O O O O Si Si O O O Si O Si O O O O O O O O Si O Si Si O Hf O O Hf O Hf O O Hf O Hf O O O O O Hf Hf O O Hf O O O O Hf O O Hf O O O O O O O Hf Hf O O O O Hf O Hf O Hf Hf O O Hf Hf Hf O O Hf O O Hf O Hf O O O O Hf O Hf O O O O O Gd O O Gd Gd O Gd O O Gd O O O O O Sr Gd Sr", "tags": "0111000110110110100101010110110110111100010001011111101100011000100111012211111112222121122112112121121111221221212222211222112122222111221121211111111111111111111", "positions_angstrom": [[1.367, 3.552, 9.314], [1.354, 5.431, 11.321], [6.84, 4.879, 9.84], [5.421, 3.018, 12.307], [2.68, 0.043, 7.519], [1.785, 3.06, 7.818], [7.221, 2.867, 6.203], [6.263, 9.036, 11.506], [8.945, 9.719, 11.265], [1.906, 1.447, 7.751], [7.582, 3.814, 10.787], [4.7, 9.455, 12.036], [5.672, 4.278, 8.906], [10.138, 9.413, 14.348], [4.65, 8.718, 13.457], [3.459, 10.0, 8.865], [2.306, 2.938, 14.705], [0.466, 3.497, 6.893], [2.461, 7.602, 8.844], [4.465, 5.544, 14.946], [6.526, 1.433, 5.802], [1.181, 9.648, 13.722], [8.234, 2.994, 7.555], [7.417, 10.065, 10.865], [9.153, 5.465, 6.825], [8.111, 4.174, 12.289], [1.536, 2.138, 13.547], [6.089, 9.77, 7.036], [7.294, 5.231, 13.163], [5.858, 1.455, 12.606], [8.081, 5.749, 9.143], [10.322, 8.9, 11.022], [1.97, 0.554, 13.55], [5.876, 3.805, 6.416], [5.613, 6.744, 15.02], [9.963, 7.3, 10.949], [5.77, 5.533, 11.027], [1.905, 3.943, 10.867], [10.291, 7.312, 8.138], [7.688, 7.738, 7.613], [4.943, 3.433, 7.726], [9.412, 7.298, 15.626], [8.811, 6.591, 7.946], [9.366, 3.856, 6.673], [3.839, 0.305, 6.371], [3.783, 8.575, 11.011], [5.399, 0.698, 6.768], [3.523, 4.174, 10.888], [8.195, 2.833, 13.173], [9.57, 4.795, 11.993], [2.001, 8.754, 14.774], [10.487, 6.094, 11.895], [9.204, 2.715, 14.439], [5.242, 8.067, 8.826], [8.551, 2.005, 15.738], [4.416, 5.307, 13.243], [3.756, 8.474, 9.397], [8.5, 3.417, 5.283], [6.584, 8.789, 8.203], [4.563, 0.545, 12.05], [0.018, 6.834, 13.367], [1.533, 9.385, 7.222], [3.312, 3.668, 7.516], [7.314, 9.8, 9.252], [10.463, 1.909, 13.867], [0.505, 9.265, 9.615], [5.182, 1.82, 7.958], [9.451, 7.905, 14.14], [9.692, 4.127, 15.052], [4.76, 4.43, 11.894], [1.046, 8.33, 8.401], [0.918, 9.168, 12.173], [8.45, 9.616, 23.182], [4.952, 0.552, 24.71], [6.57, 6.539, 19.039], [1.564, 0.187, 19.08], [1.334, 6.833, 20.546], [4.936, 5.404, 19.564], [4.931, 9.331, 20.951], [1.499, 9.369, 21.046], [10.242, 2.783, 20.593], [10.197, 5.484, 22.901], [1.445, 4.365, 23.186], [3.2, 0.228, 22.898], [3.198, 5.475, 22.892], [6.733, 1.298, 18.568], [10.2, 0.233, 22.89], [3.405, 4.072, 18.923], [1.565, 5.47, 18.945], [6.699, 6.951, 24.283], [1.447, 0.55, 24.711], [3.206, 6.38, 15.472], [4.954, 0.02, 19.045], [1.445, 2.992, 24.661], [4.992, 10.099, 16.918], [8.503, 4.709, 17.499], [4.944, 2.994, 24.665], [8.195, 5.214, 19.346], [3.197, 2.95, 22.704], [8.45, 9.369, 21.03], [6.654, 2.594, 20.572], [8.446, 5.804, 24.717], [10.26, 9.389, 19.097], [1.57, 4.089, 20.992], [3.362, 6.598, 18.998], [1.468, 1.601, 20.611], [10.198, 8.207, 22.704], [6.698, 8.205, 22.7], [6.701, 7.986, 20.569], [10.199, 6.954, 24.289], [4.949, 5.802, 24.706], [4.946, 6.825, 20.988], [10.2, 2.957, 22.703], [8.372, 4.076, 21.064], [3.199, 6.949, 24.279], [3.199, 8.201, 22.696], [10.2, 1.7, 24.284], [6.7, 0.232, 22.893], [6.7, 1.698, 24.288], [3.189, 2.74, 20.501], [8.394, 1.574, 20.694], [8.45, 0.55, 24.71], [1.448, 9.615, 23.182], [3.199, 1.698, 24.289], [10.284, 8.102, 20.654], [4.867, 4.06, 21.11], [8.448, 8.246, 24.656], [3.19, 7.997, 20.56], [4.948, 8.243, 24.654], [8.451, 2.992, 24.658], [4.948, 4.361, 23.186], [6.7, 5.48, 22.894], [8.449, 4.367, 23.188], [1.42, 4.079, 17.249], [6.51, 4.015, 19.186], [8.665, 6.911, 20.39], [1.451, 8.244, 24.655], [4.95, 9.615, 23.182], [4.942, 1.507, 20.568], [8.418, 0.088, 19.21], [1.451, 5.803, 24.712], [10.076, 1.58, 18.851], [6.694, 2.953, 22.707], [0.743, 6.84, 17.786], [7.0, 0.994, 11.474], [3.186, 2.962, 16.79], [4.786, 4.243, 15.826], [1.28, 0.058, 17.155], [9.913, 3.145, 17.255], [6.223, 7.088, 12.858], [6.691, 9.346, 19.136], [6.891, 0.626, 16.229], [6.158, 1.059, 14.123], [8.518, 10.058, 17.196], [3.983, 8.52, 15.561], [3.243, 1.477, 18.65], [1.61, 2.834, 12.03], [10.208, 4.343, 19.288], [8.036, 7.976, 13.457], [3.18, 9.378, 19.055], [7.637, 5.545, 15.602], [10.406, 8.924, 16.887], [0.944, 5.758, 15.486]]}, "structure_after_r2SCAN": {"cell_angstrom": [10.5, 10.5, 30.0], "elements": "O O Si O Si Si Si O O O O Si O O O O O O O Si O Si O Si O Si Si O O Si O Si O O O O O Si O O Si O Si Si O O Si O O O O Si Si O O O Si O Si O O O O O O O O Si O Si Si O Hf O O Hf O Hf O O Hf O Hf O O O O O Hf Hf O O Hf O O O O Hf O O Hf O O O O O O O Hf Hf O O O O Hf O Hf O Hf Hf O O Hf Hf Hf O O Hf O O Hf O Hf O O O O Hf O Hf O O O O O Gd O O Gd Gd O Gd O O Gd O O O O O Sr Gd Sr", "tags": "0111000110110110100101010110110110111100010001011111101100011000100111012211111112222121122112112121121111221221212222211222112122222111221121211111111111111111111", "positions_angstrom": [[1.367, 3.552, 9.314], [1.56, 5.238, 11.428], [6.884, 4.815, 9.808], [5.594, 2.903, 12.288], [2.68, 0.043, 7.519], [1.785, 3.06, 7.818], [7.221, 2.867, 6.203], [6.34, 8.903, 11.501], [8.976, 9.43, 11.26], [1.906, 1.447, 7.751], [7.61, 3.638, 10.616], [4.79, 9.323, 12.084], [5.672, 4.278, 8.906], [10.396, 9.055, 14.248], [4.8, 8.565, 13.491], [3.459, 10.0, 8.865], [2.626, 2.284, 14.508], [0.466, 3.497, 6.893], [2.461, 7.602, 8.844], [4.807, 5.379, 14.934], [6.526, 1.433, 5.802], [1.414, 9.154, 13.536], [8.234, 2.994, 7.555], [7.487, 9.919, 10.863], [9.153, 5.465, 6.825], [8.34, 3.964, 12.035], [1.825, 1.618, 13.293], [6.089, 9.77, 7.036], [7.68, 5.069, 12.996], [6.023, 1.342, 12.561], [8.081, 5.749, 9.143], [10.358, 8.656, 10.95], [2.252, 0.021, 13.262], [5.876, 3.805, 6.416], [6.003, 6.488, 15.006], [10.063, 7.055, 10.746], [5.89, 5.426, 11.046], [2.038, 3.765, 10.856], [10.291, 7.312, 8.138], [7.688, 7.738, 7.613], [4.943, 3.433, 7.726], [9.696, 6.864, 15.547], [8.811, 6.591, 7.946], [9.366, 3.856, 6.673], [3.839, 0.305, 6.371], [3.828, 8.551, 11.01], [5.399, 0.698, 6.768], [3.661, 4.005, 10.878], [8.528, 2.586, 12.838], [9.745, 4.532, 11.502], [2.151, 8.146, 14.538], [10.589, 5.858, 11.716], [9.594, 2.403, 14.04], [5.242, 8.067, 8.826], [8.916, 1.875, 15.418], [4.606, 5.161, 13.241], [3.756, 8.474, 9.397], [8.5, 3.417, 5.283], [6.584, 8.789, 8.203], [4.719, 0.428, 12.065], [-0.052, 6.516, 13.196], [1.533, 9.385, 7.222], [3.312, 3.668, 7.516], [7.314, 9.8, 9.252], [10.738, 1.358, 13.599], [0.505, 9.265, 9.615], [5.182, 1.82, 7.958], [9.576, 7.602, 14.125], [10.32, 3.768, 14.44], [4.899, 4.299, 11.877], [1.046, 8.33, 8.401], [1.025, 8.715, 12.031], [9.4, 8.924, 22.6], [5.902, -0.141, 24.127], [7.52, 5.919, 18.422], [2.482, -0.498, 18.706], [2.383, 6.124, 20.286], [5.882, 4.759, 18.973], [5.872, 8.668, 20.418], [2.456, 8.68, 20.424], [11.174, 2.06, 20.054], [11.148, 4.792, 22.319], [2.396, 3.672, 22.604], [4.15, -0.464, 22.316], [4.149, 4.783, 22.309], [7.603, 0.71, 18.19], [11.15, -0.459, 22.308], [4.319, 3.402, 18.447], [2.467, 4.752, 18.694], [7.65, 6.259, 23.701], [2.398, -0.142, 24.129], [3.548, 6.148, 15.526], [5.874, -0.574, 18.64], [2.396, 2.3, 24.078], [5.746, 9.792, 16.558], [9.687, 4.413, 16.968], [5.895, 2.301, 24.082], [9.182, 4.645, 18.843], [4.148, 2.257, 22.122], [9.345, 8.695, 20.465], [7.587, 2.019, 19.99], [9.397, 5.111, 24.135], [11.123, 8.904, 18.692], [2.508, 3.451, 20.39], [4.221, 5.898, 18.513], [2.407, 0.924, 20.212], [11.149, 7.514, 22.122], [7.649, 7.513, 22.118], [7.651, 7.341, 20.001], [11.15, 6.262, 23.706], [5.9, 5.11, 24.124], [5.92, 6.162, 20.38], [11.15, 2.265, 22.121], [9.256, 3.415, 20.497], [4.15, 6.256, 23.697], [4.15, 7.509, 22.113], [11.151, 1.008, 23.702], [7.651, -0.46, 22.31], [7.65, 1.006, 23.706], [4.135, 2.062, 19.998], [9.366, 0.967, 20.133], [9.401, -0.142, 24.128], [2.399, 8.923, 22.6], [4.15, 1.006, 23.706], [11.268, 7.304, 19.969], [5.871, 3.416, 20.506], [9.399, 7.553, 24.074], [4.154, 7.3, 20.033], [5.899, 7.551, 24.071], [9.402, 2.3, 24.076], [5.899, 3.668, 22.603], [7.65, 4.788, 22.312], [9.4, 3.675, 22.606], [2.256, 3.682, 16.837], [7.509, 3.415, 18.527], [9.51, 6.235, 20.039], [2.402, 7.552, 24.072], [5.901, 8.922, 22.6], [5.864, 0.89, 20.109], [9.291, -0.524, 18.772], [2.402, 5.11, 24.13], [11.187, 0.944, 18.289], [7.644, 2.261, 22.125], [1.23, 6.352, 18.04], [7.142, 0.874, 11.426], [3.975, 2.4, 16.37], [5.29, 3.992, 15.607], [2.478, -0.918, 16.697], [10.798, 2.585, 16.721], [6.43, 6.944, 12.886], [7.603, 8.727, 18.567], [7.653, 0.044, 15.76], [6.412, 0.983, 14.06], [9.442, 9.722, 16.762], [4.136, 8.394, 15.718], [4.075, 0.832, 18.25], [1.82, 2.502, 11.874], [11.091, 3.62, 18.821], [8.122, 8.001, 13.648], [4.164, 8.67, 18.48], [7.917, 4.895, 15.51], [11.104, 8.345, 16.559], [1.291, 5.42, 15.259]]}, "run_times": ["melt and quench of 2 cells with the learned potential PET-MAD, 64 runs (163 atoms): 2,127 to 6,183 s each on 4 vCPUs (AMD EPYC, Intel Xeon).", "r²SCAN relaxation in VASP, 128 runs (163 atoms): 764 to 6,133 s each on 16 vCPUs (AMD EPYC, Intel Xeon).", "HSE06 single point in VASP, 4 runs (163 atoms): 1,410 to 1,821 s each on 16 vCPUs (AMD EPYC, Intel Xeon)."]}